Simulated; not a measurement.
{"formula": "Fe4Co", "space_group": "Fmmm", "property": "magnetic moments under pressure", "method": {"name": "r²SCAN, from cells of slightly less and more volume with the shape and atoms relaxed, at 0 K", "program": "our DFT code", "known_error": "In our tests of r²SCAN on three strongly magnetic metals, the net moment's fall with pressure was within 12% of the measured one in two of them, but three times too small in YFe₂, and in 29 crystals whose d ln m/d ln V was 1 or more, another meta-GGA found no magnetic order in half, and typically differed by a factor of two in the rest."}, "notes": ["The remaining notes are on the crystal's structure and ground state.", "r²SCAN puts the magnetic metals Cr, Fe and Co too low in energy beside many of their compounds, so one that has been made can seem unstable, most of all where that element is among its competing phases.", "r²SCAN can give a metal moments that are too large, or that the real one lacks, and can choose the wrong order."], "caution": "The crystal's structure or ground state is in some doubt; see the notes after the results.", "structure": {"cell": {"a": 2.848, "b": 4.03, "c": 20.072}, "sites": [["Fe", "8i", 0, 0, 0.1997], ["Fe", "8i", 0, 0, 0.4015], ["Co", "4a", 0, 0, 0]], "relaxed_in": "r²SCAN", "starting_structure": "a calculated one from the Alexandria database"}, "values": {"log_moment_slope_with_log_volume": 0.47, "hydrostatic_bulk_modulus_GPa": 191}, "ground_state": {"method": "r²SCAN", "program": "our DFT code", "energy_above_hull_meV_per_atom": 44, "magnetic_order": "ferromagnetic"}, "repeats": [{"of": "a calculation under pressure", "report": ["This is VASP's calculation of the response to pressure, in r²SCAN, after the crystal was relaxed again.", "Under pressure: with 2% less and more volume (steps of 0.02 in ln V), and the shape and atoms relaxed, in the same magnetic order, the pressure changes by +4.14 and −3.60 GPa, which is a bulk modulus of 193 GPa.", "The integral of the spin density's size, which is 2.79 μB per atom, changes by −0.87% when squeezed and by +1.01% when stretched, so d ln m/d ln V is 0.47. The net moment changes by −0.071 and +0.097 μB per formula unit.", "To allow for noise, this repeat takes a kink 1.5 times as large as a first run would. It may leave a strained cell's shape less fully relaxed."], "run_times": {"this_calculation": ["The learned potential PET-OMat, finite-difference Hessian to precondition DFT's relaxation, 4 runs (5 atoms): 11 to 12 s each on 4 vCPUs (AMD EPYC), summing to 45 s."]}}], "notes_on_the_results": {"notes": ["With 2% less and more volume (steps of 0.02 in ln V), and the shape and atoms relaxed, in the same magnetic order, the pressure changes by +4.09 and −3.55 GPa, which is a bulk modulus of 191 GPa. Each 1% of volume changes a by 0.33%, b by 0.35% and c by 0.31%.", "The integral of the spin density's size, which is 2.79 μB per atom, changes by −0.87% when squeezed and by +1.02% when stretched, so d ln m/d ln V is 0.47. The net moment changes by −0.075 and +0.102 μB per formula unit.", "The remaining notes are on the crystal's structure and ground state.", "The crystal lies 44 meV per atom above another structure of this formula, one from Alexandria in space group I4/mmm."]}, "run_times": {"this_property": ["Our DFT code, r²SCAN relaxation in a fixed cell, 8 runs (5 atoms, 1,600 k-points, spin-polarised): from 9 s (1 step) to 41 s (3 steps) on 16 vCPUs, summing to 3.3 min."]}}